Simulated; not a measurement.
{"formula": "Ba10Ta10O21N9", "space_group": "Pmmm", "property": "Bader charges", "method": {"name": "r²SCAN, with Bader's analysis of the density", "program": "our DFT code", "known_error": "In our tests on over 100 crystals, our DFT code's and VASP's mean charges of an element differed by 0.01 e in the median, and by about 0.3 e at most, in perchlorates, where our DFT code's match a calculation with all the electrons."}, "notes": ["Sites are numbered by element in the order of the structure's list, and are given only where an element's atoms differ by 0.05 e or more.", "A Bader charge is not an oxidation state: in a salt it's usually smaller, and in an alloy it also counts how the atoms share the space.", "Our own script averages the atoms' charges, and gives any maximum of the density on a bond between two like atoms of a non-metal or metalloid to those atoms.", "Electrons between the atoms, as in an electride, count as an atom's unless the density has a maximum there.", "The values leave out spin–orbit coupling."], "values": {"mean_charges_e": {"Ba": 1.53, "Ta": 2.8, "O": -1.35, "N": -1.65}, "charges_of_unlike_sites_e": {"Ta1": 2.83, "Ta2": 2.83, "Ta3": 2.82, "Ta4": 2.78, "Ta5": 2.73}, "mean_basin_volumes_Å3": {"Ba": 21.0, "Ta": 9.5, "O": 12.4, "N": 13.9}}, "structure": {"cell": {"a": 4.094, "b": 4.099, "c": 41.133}, "sites": [["Ba", "1a", 0, 0, 0], ["Ba", "1c", 0, 0, 0.5], ["Ba", "2q", 0, 0, 0.0997], ["Ba", "2q", 0, 0, 0.1993], ["Ba", "2q", 0, 0, 0.298], ["Ba", "2q", 0, 0, 0.4], ["Ta", "2t", 0.5, 0.5, 0.0499], ["Ta", "2t", 0.5, 0.5, 0.1497], ["Ta", "2t", 0.5, 0.5, 0.2498], ["Ta", "2t", 0.5, 0.5, 0.3521], ["Ta", "2t", 0.5, 0.5, 0.4511], ["O", "1f", 0.5, 0.5, 0], ["O", "2r", 0, 0.5, 0.0499], ["O", "2r", 0, 0.5, 0.1497], ["O", "2r", 0, 0.5, 0.2495], ["O", "2r", 0, 0.5, 0.3484], ["O", "2r", 0, 0.5, 0.4497], ["O", "2s", 0.5, 0, 0.3489], ["O", "2s", 0.5, 0, 0.4497], ["O", "2t", 0.5, 0.5, 0.0998], ["O", "2t", 0.5, 0.5, 0.1995], ["O", "2t", 0.5, 0.5, 0.2991], ["N", "1h", 0.5, 0.5, 0.5], ["N", "2s", 0.5, 0, 0.0499], ["N", "2s", 0.5, 0, 0.1497], ["N", "2s", 0.5, 0, 0.2497], ["N", "2t", 0.5, 0.5, 0.3985]], "relaxed_in": "r²SCAN", "starting_structure": "a calculated one from the Materials Project"}, "ground_state": {"method": "r²SCAN", "program": "our DFT code", "energy_above_hull_meV_per_atom": 52, "magnetic_order": "none"}, "run_times": {"this_property": ["Our DFT code, r²SCAN single point with Bader charges (50 atoms, 140 k-points): 2.3 min on 16 vCPUs (Intel Xeon)."]}}